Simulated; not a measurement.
{"formula": "Mn3Ga", "space_group": "P6_3/mmc", "property": "phonon spectrum", "method": {"name": "harmonic phonons by finite displacements in r²SCAN", "program": "The DFT code for the forces and phonopy 4.13 for the interpolation, with our own scripts for the force constants and sums", "known_error": "In our tests on crystals that r²SCAN makes magnetic metals, the highest optical frequency at Γ, without any longitudinal shift, was typically 4% from the measured one and at worst 19% (12 crystals), but it gave a stable ferromagnet (hcp Co) a large imaginary mode in two programs."}, "notes": ["The force constants are from frozen waves at 8 distinct wavevectors, on a superlattice that is at least 11 Å across.", "Its magnetic state has less symmetry than its space group, as has any distortion that comes with it, which can split modes, and where it makes two kinds of one named point, the softer is listed.", "The electrons are smeared by 0.15 eV, which weakens any anomaly that comes from the Fermi surface.", "The sums over the modes are given whether or not the crystal survives to each temperature, and leave out anharmonicity, thermal expansion, the electrons' part and the spins' part.", "The forces are those of its calculated ferrimagnetic order at 0 K.", "The k-points can move a metal's low modes far: in our tests a denser mesh raised one by half in one metal, and made a large imaginary one real in another.", "An instability that the Fermi surface causes between the calculated wavevectors could be missed, as could a weak one to a uniform strain.", "The Debye temperature is that of a Debye spectrum with the same mean frequency, and can lie far from the usual one, which rests on the sound waves.", "The dispersion's lines are in the reciprocal axes of the conventional cell, and run from Γ up to the wave that doubles the primitive cell. A point with * is interpolated, which is least sure for the lowest branches, and can make a real mode imaginary. The moments make some equivalent directions unlike. Each line is only one of those, and its indices don't say which.", "The remaining notes are on the crystal's structure and ground state.", "A real form can lie above another if it is made at high pressure or temperature. DFT can also misrank two forms, as r²SCAN puts rutile above anatase, and hcp Co above bcc.", "r²SCAN can give a metal moments that are too large, or that the real one lacks, and can choose the wrong order.", "r²SCAN's large moments on Mn made several metals' volumes over 5% too large in our tests."], "caution": "The crystal's structure or ground state is in some doubt; see the notes after the results.", "structure": {"cell": {"a": 5.526, "c": 4.393}, "sites": [["Mn", "6h", 0.8334, 0.6668, 0.25], ["Ga", "2c", "1/3", "2/3", 0.25]], "relaxed_in": "r²SCAN", "starting_structure": "a calculated one from the Materials Project"}, "values": {"has_imaginary_modes": false, "highest_frequency_cm-1": 254, "optical_frequencies_at_gamma_cm-1": [96, 123, 126, 128, 134, 134, 152, 158, 166, 169, 185, 192, 199, 202, 206, 211, 211, 230, 233, 241, 254], "frequencies_at_zone_boundary_cm-1": {"M": [76, 83, 93, 107, 129, 138, 139, 145, 152, 153, 155, 155, 172, 174, 182, 187, 201, 204, 205, 210, 215, 220, 232, 237], "A": [92, 92, 100, 100, 131, 131, 143, 143, 148, 148, 150, 150, 163, 163, 168, 168, 183, 183, 236, 236, 239, 239, 251, 251], "L": [111, 111, 131, 131, 135, 135, 142, 142, 145, 145, 145, 145, 175, 175, 180, 180, 192, 192, 214, 214, 218, 218, 238, 238]}, "dispersion_cm-1": {"(ζ, 0, 0)": {"ζ = 0": [0, 0, 0, 96, 123, 126, 128, 134, 134, 152, 158, 166, 169, 185, 192, 199, 202, 206, 211, 211, 230, 233, 241, 254], "ζ = 1/8*": [27, 27, 42, 100, 125, 128, 131, 131, 135, 152, 158, 167, 170, 183, 192, 194, 199, 208, 210, 214, 228, 231, 239, 253], "ζ = 1/4*": [52, 53, 82, 110, 121, 122, 134, 140, 144, 153, 156, 168, 173, 178, 184, 190, 193, 207, 209, 220, 222, 224, 235, 249], "ζ = 3/8*": [71, 74, 109, 112, 118, 126, 142, 149, 153, 155, 160, 162, 172, 174, 176, 178, 195, 205, 207, 207, 220, 228, 232, 243], "ζ = 1/2": [80, 90, 95, 107, 139, 143, 144, 146, 153, 154, 156, 158, 164, 176, 178, 179, 193, 195, 204, 206, 218, 230, 234, 238]}, "(ζ, ζ, 0)": {"ζ = 0": [0, 0, 0, 96, 123, 126, 128, 134, 134, 152, 158, 166, 169, 185, 192, 199, 202, 206, 211, 211, 230, 233, 241, 254], "ζ = 1/6*": [56, 60, 91, 106, 124, 125, 136, 140, 143, 150, 162, 165, 173, 177, 181, 191, 195, 206, 215, 218, 219, 221, 232, 247], "ζ = 1/4*": [81, 85, 109, 113, 115, 129, 130, 143, 156, 161, 162, 169, 169, 172, 178, 184, 191, 203, 205, 208, 221, 224, 226, 240], "ζ = 1/3*": [98, 99, 106, 111, 112, 119, 130, 146, 147, 168, 168, 171, 175, 179, 182, 183, 190, 194, 196, 204, 223, 226, 227, 233], "ζ = 1/2": [76, 83, 93, 107, 129, 138, 139, 145, 152, 153, 155, 155, 172, 174, 182, 187, 201, 204, 205, 210, 215, 220, 232, 237]}, "(0, 0, ζ)": {"ζ = 0": [0, 0, 0, 96, 123, 126, 128, 134, 134, 152, 158, 166, 169, 185, 192, 199, 202, 206, 211, 211, 230, 233, 241, 254], "ζ = 1/8*": [25, 30, 51, 99, 121, 126, 129, 135, 135, 147, 157, 165, 169, 186, 186, 191, 204, 204, 206, 224, 232, 237, 244, 250], "ζ = 1/4*": [51, 58, 99, 107, 115, 123, 133, 137, 138, 139, 155, 158, 169, 172, 173, 183, 190, 216, 216, 234, 235, 241, 243, 249], "ζ = 3/8*": [73, 82, 105, 114, 118, 135, 140, 142, 143, 147, 150, 154, 155, 161, 166, 174, 178, 211, 228, 232, 238, 244, 247, 252], "ζ = 1/2": [92, 92, 100, 100, 131, 131, 143, 143, 148, 148, 150, 150, 163, 163, 168, 168, 183, 183, 236, 236, 239, 239, 251, 251]}}, "density_of_states": {"bin_width_cm-1": 20, "percent_of_modes": [0, 0, 1, 2, 4, 9, 14, 17, 15, 10, 9, 16, 2]}, "mean_frequency_cm-1": 166, "mean_frequency_by_element_cm-1": {"Mn": 169, "Ga": 156}, "debye_temperature_of_the_mean_frequency_K": 319, "widest_gap_cm-1": 0, "zero_point_energy_meV_per_atom": 30.9, "vibrational_free_energy_meV_per_atom": {"50 K": 31, "100 K": 28, "200 K": 10, "298 K": -18, "600 K": -149, "1000 K": -381}, "vibrational_entropy_J_per_K_mol_atoms": {"50 K": 2.2, "100 K": 9.7, "200 K": 23.2, "298 K": 32.3, "600 K": 49.2, "1000 K": 61.8}, "isochoric_heat_capacity_J_per_K_mol_atoms": {"50 K": 6.0, "100 K": 15.8, "200 K": 22.0, "298 K": 23.6, "600 K": 24.6, "1000 K": 24.8}, "isochoric_specific_heat_at_298_K_J_per_g_K": 0.402, "mean_on_site_force_constant_N_per_m": {"Mn": 100, "Ga": 109}, "rms_displacement_along_one_axis_at_298_K_Å": {"Mn": 0.082, "Ga": 0.08}, "rms_displacement_along_one_axis_at_0_K_Å": {"Mn": 0.045, "Ga": 0.042}, "rms_displacement_by_axis_at_298_K_Å": {"Mn": {"c": 0.078, "perpendicular to c": 0.084}, "Ga": {"c": 0.075, "perpendicular to c": 0.082}}}, "ground_state": {"method": "r²SCAN", "program": "dft", "energy_above_hull_meV_per_atom": 19, "magnetic_order": "ferrimagnetic"}, "notes_on_the_results": {"notes": ["The zone's boundary is listed only where a wave doubles the cell. The softest mode there has 71% of its kinetic energy on Mn and 29% on Ga, and moves the atoms mostly perpendicular to c.", "The spectrum has no gap wider than 6 cm⁻¹.", "The remaining notes are on the crystal's structure and ground state.", "The crystal lies 19 meV per atom above another structure of this formula, one from the Materials Project in space group I4/mmm.", "A non-collinear magnetic order, of which none was calculated, is likely to be lower.", "In its magnetic order, a distortion strains the crystal by up to 2.4% and shifts atoms by up to 0.09 Å, which is averaged out in the structure that is given."]}, "run_times": {"this_property": ["r²SCAN single point, 48 runs (spin-polarised): from 16 s (8 atoms, 768 k-points) to 9.0 min (32 atoms, 192 k-points) on 16 vCPUs, summing to 2.7 h.", "phonopy, phonon spectrum and thermal properties from given force constants (8 atoms): 2 s on 4 vCPUs (AMD EPYC).", "phonopy, phonon density of states from given force constants (8 atoms): 2 s on 4 vCPUs (AMD EPYC).", "phonopy, phonon dispersion from given force constants (8 atoms): 2 s on 4 vCPUs (AMD EPYC).", "Together these used 43 vCPU-hours."]}}